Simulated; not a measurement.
{"formula": "EuZnGeS4", "space_group": "Fddd", "property": "magnetic ordering temperature, exchange couplings and magnons", "method": {"name": "r²SCAN+U (U = 5.4 eV on Eu) linear response, with a classical Monte Carlo", "program": "The DFT code and UppASD 6.0.2"}, "notes": ["The spins are turned slightly, with all the electrons free to relax, and the energy is mapped on E = −Σ J e·e over pairs of unit vectors, so a positive J favours parallel spins.", "In a ferrimagnet the Curie–Weiss temperature describes only the susceptibility far above the transition, and says little about the transition itself.", "The Curie–Weiss temperature is much rougher than an ordering temperature, and can have the wrong sign where couplings compete.", "A coupling's neighbours are the number of such pairs that an atom of its first site has, on average.", "An element's sites are numbered as they come in the structure.", "The remaining notes are on the crystal's structure and ground state.", "r²SCAN can make the volume of a compound of divalent Eu 5% too small.", "r²SCAN can choose the wrong magnetic order in a metal."], "caution": "The crystal's structure or ground state is in some doubt; see the notes after the results.", "structure": {"origin_choice": 2, "cell": {"a": 12.191, "b": 20.428, "c": 20.531}, "sites": [["Eu", "8a", 0.125, 0.125, 0.125], ["Eu", "8b", 0.125, 0.125, 0.625], ["Eu", "16g", 0.125, 0.125, 0.3695], ["Zn", "32h", 0.0873, 0.2958, 0.2467], ["Ge", "32h", 0.1304, 0.2598, 0.7526], ["S", "32h", 0.0086, -0.0012, 0.9115], ["S", "32h", 0.0053, 0.2505, 0.6684], ["S", "32h", 0.0094, 0.344, 0.4998], ["S", "32h", 0.0176, 0.0795, 0.751]], "relaxed_in": "r²SCAN", "starting_structure": "a measured one from the Crystallography Open Database"}, "values": {"curie_temperature_K": 3.0, "mean_field_temperature_K": 5.5, "curie_weiss_temperature_K": -3.5, "model_keeps_the_order": true, "magnon_bandwidth_meV": 0.59, "spin_wave_stiffness_meV_Å2": 3.2, "exchange_stiffness_pJ_per_m": 0.03, "mean_spins_with_what_they_induce_μB": {"Eu1": 7.0, "Eu2": 7.0, "Eu3": 7.0}, "chief_couplings": [{"pair": "Eu1–Eu3", "distance_Å": 5.02, "neighbours": 2, "spins": "opposed", "J_meV": -0.1}, {"pair": "Eu1–Eu3", "distance_Å": 5.95, "neighbours": 4, "spins": "opposed", "J_meV": -0.45}, {"pair": "Eu2–Eu3", "distance_Å": 5.25, "neighbours": 2, "spins": "parallel", "J_meV": 0.19}, {"pair": "Eu1–Eu2", "distance_Å": 7.86, "neighbours": 4, "spins": "opposed", "J_meV": -0.02}, {"pair": "Eu3–Eu3", "distance_Å": 7.86, "neighbours": 4, "spins": "parallel", "J_meV": -0.01}]}, "ground_state": {"method": "r²SCAN", "program": "dft", "energy_above_hull_meV_per_atom": 46, "magnetic_order": "ferrimagnetic", "kind_of_order_is_decided_in_this_method": false}, "notes_on_the_results": {"notes": ["Europium's couplings are weak, so they can be sensitive to the PAW data, to the U, and to the orbitals on which that acts, which here are orthogonalised pseudo-atomic ones.", "In this calculation it is an insulator.", "All of one atom's couplings add up to: Eu1 +2.07, Eu2 +0.42, Eu3 +1.11 meV. In such a sum each counts as positive where it favours this order. The model fades them out between 7 and 14 Å, and each sum is of the faded ones, though the chief couplings are given whole. In the model, parallel spins lie 1.0 meV per spin above this order, with the structure held.", "In the model this order is stable against every small turn, so no spiral, canting or other order lies lower.", "The magnons are from linear spin-wave theory without anisotropy. Their stiffness is the geometric mean of three principal values that run from 2.1 to 6.3 meV Å².", "The response is on a k-mesh of 27 points, with a smearing of 0.05 eV.", "The remaining notes are on the crystal's structure and ground state.", "The magnetic order is undecided, since the lowest states are too close to rank with confidence.", "r²SCAN puts europium's filled 4f states too high, which often closes a gap, and then makes its magnetic order unreliable. In that functional the crystal's electrons nearly fill whole bands, so the real one may well be a semiconductor."]}, "run_times": {"this_property": ["r²SCAN+U single point (56 atoms, 16 k-points, spin-polarised, light settings): 28 s on 16 vCPUs (Intel Xeon).", "r²SCAN+U single point with exchange couplings (56 atoms, 3×3×3 k-mesh, spin-polarised): 11 min on 60 vCPUs (Intel Xeon).", "UppASD, classical Heisenberg Monte Carlo temperature scan with the model's ground state and spin waves (8 spins and 280 couplings per cell, supercells of some thousands of spins): 94 s on 2 vCPUs (AMD EPYC).", "Together these used 11 vCPU-hours."]}}